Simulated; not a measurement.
{"formula": "InTaF6", "space_group": "Fm-3m", "property": "surface energy and band edges", "of": {"face": "(1 0 0)", "termination": "F, with InTaF4 at 1.91 Å beneath it as cut"}, "method": {"name": "r²SCAN on a slab, with HSE06 for the band edges that are marked so", "program": "dft", "known_error": "In our tests on ten faces, ionisation energies were on average 0.4 eV off in HSE06 and 0.8 in r²SCAN, and up to 1.1 and 1.7 too low (MgO), and seven faces' affinities 0.3 and 0.4 eV off on average, and up to 0.9 and 1.2; the surface energy is untested."}, "notes": ["The band edges are the crystal's own, and leave out the face's states in the gap.", "The cut breaks 4.6 In–F (2.78 Å) bonds per nm², for the two new faces together.", "The slab is bare and stoichiometric. A learned potential (PET-OMat) chose its cut and starting positions, from which r²SCAN relaxed it, with its middle held. A reconstruction may have been missed.", "The remaining notes are on the crystal's structure and ground state.", "The gap of a halide in r²SCAN is typically 25 to 35% too narrow, by our tests.", "With spin–orbit coupling a gap in r²SCAN is usually too narrow, so it needn't be nearer the real one than the gap without."], "caution": "Some of these results are doubtful; see the notes after them.", "structure": {"cell": {"a": 9.369}, "sites": [["In", "4a", 0, 0, 0], ["Ta", "4b", 0.5, 0.5, 0.5], ["F", "24e", 0.2964, 0, 0]], "relaxed_in": "r²SCAN", "starting_structure": "a calculated one, made by putting other elements into a structure from the Materials Project or the Crystallography Open Database and relaxing it with the learned potential PET-OMat", "slab": {"atoms": 40, "thickness_A": 23.4, "surface_cell": {"a": 6.62, "b": 6.62, "gamma": 90.0}}}, "values": {"surface_energy_J_per_m2": 0.034, "ionisation_energy_eV": 7.28, "electron_affinity_eV": 3.17, "ionisation_energy_hse06_eV": 7.64, "electron_affinity_hse06_eV": 2.75, "gap_at_face_eV": 3.81, "filled_surface_states_above_valence_top_eV": 0.3, "tensile_surface_stress_averaged_over_directions_N_per_m": 0.1, "outer_atoms_move_out_from_slab_middle_A": {"F": -0.3}}, "ground_state": {"method": "r²SCAN", "program": "dft", "energy_above_hull_meV_per_atom": 27, "magnetic_order": "none"}, "notes_on_the_results": {"notes": ["The face is weakly bound and r²SCAN lacks long-range dispersion forces, so its surface energy may be too low.", "The values leave out spin–orbit coupling, which takes the crystal's gap from 4.10 to 3.97 eV, and can move both band edges.", "The remaining notes are on the crystal's structure and ground state.", "The crystal lies 27 meV per atom above another structure of this formula, one built by analogy with a form of InTaCl₆, in space group P1."]}, "run_times": {"this_property": ["The learned potential PET-OMat, first guess at the structure, which DFT may not use (8 atoms): 9 s on 4 vCPUs (AMD EPYC).", "The learned potential PET-OMat, screening and relaxations of candidate slabs, 3 runs (at most 128 atoms): from 1.9 min (1 face) to 9.3 min (9 faces) on 16 vCPUs (AMD EPYC), summing to 15 min.", "r²SCAN relaxation in a fixed cell, 5 runs (cell with vacuum): from 10 s (24 atoms, 9 k-points, 5 steps) to 74 s (48 atoms, 6 k-points, 15 steps) on 16 vCPUs (AMD EPYC), summing to 2.6 min.", "r²SCAN single point, 7 runs: from 9 s (8 atoms, 96 k-points) to 45 s (32 atoms, 12 k-points, cell with vacuum) on 4 vCPUs (AMD EPYC), summing to 2.2 min.", "r²SCAN single point, 3 runs (cell with vacuum): from 18 s (48 atoms, 8 k-points) to 22 s (48 atoms, 12 k-points) on 16 vCPUs, summing to 62 s.", "r²SCAN single point with band energies, 2 runs (cell with vacuum): 20 s (40 atoms, 16 k-points, bands at 10 k-points) and 30 s (48 atoms, 12 k-points, bands at 14 k-points) on 16 vCPUs (AMD EPYC).", "r²SCAN single point with band energies, 2 runs (8 atoms, bands at 1 k-point): 5 s (3×3×3 k-mesh) and 6 s (4×4×4 k-mesh) on 4 vCPUs (AMD EPYC).", "HSE06 single point with band energies (8 atoms, 3×3×3 k-mesh, bands at 1 k-point): 6 s on 16 vCPUs (AMD EPYC).", "HSE06 single point, 2 runs (4 k-points, cell with vacuum): 15 s (24 atoms) and 36 s (32 atoms) on 16 vCPUs (AMD EPYC).", "Together these used 5.6 vCPU-hours.", "These runs were for 3 cuts of its faces together."]}}